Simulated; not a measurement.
{"formula": "Mg5Al2Sb6", "space_group": "Pbam", "property": "band gap", "method": {"name": "HSE06, without phonons or spin–orbit coupling, but for the values that name the coupling", "program": "dft", "known_error": "In our tests HSE06 closed several narrow gaps, of up to 0.3 eV, and an optical one of 0.75 eV. A zero can also be false where the real crystal has a lower symmetry."}, "structure": {"cell": {"a": 11.559, "b": 13.298, "c": 4.333}, "sites": [["Mg", "2a", 0, 0, 0], ["Mg", "4g", 0.1171, 0.2475, 0], ["Mg", "4g", 0.2118, 0.4822, 0], ["Al", "4h", 0.1359, 0.7011, 0.5], ["Sb", "4g", 0.1315, 0.8165, 0], ["Sb", "4h", 0.0619, 0.4072, 0.5], ["Sb", "4h", 0.1644, 0.0971, 0.5]], "relaxed_in": "r²SCAN+rVV10", "starting_structure": "a guess, made by putting other elements into another crystal's structure, and relaxing or resizing it with learned potentials"}, "values": {"band_gap_eV": 0.0, "band_gap_with_spin_orbit_eV": 0.0}, "ground_state": {"method": "r²SCAN+rVV10", "program": "dft", "energy_above_hull_meV_per_atom": 83, "band_gap_eV": 0.0, "band_gap_with_spin_orbit_eV": 0.0, "magnetic_order": "none"}, "notes_on_the_results": {"notes": ["The valence and conduction bands overlap, by at least 0.21 eV.", "When HSE06 is made self-consistent with spin–orbit coupling, any gap is still under 0.05 eV."]}, "run_times": {"this_property": ["HSE06 single point with band energies (26 atoms, 24 k-points, bands at 6 k-points): 32 s on 32 vCPUs (AMD EPYC).", "HSE06+SOC single point with band energies (26 atoms, 24 k-points, bands at 1 k-point): 12 min on 8 vCPUs (Intel Xeon).", "Together these used 1.9 vCPU-hours."]}}